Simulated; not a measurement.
{"formula": "LaTe", "space_group": "Fm-3m", "property": "the elastic constants, and the bulk, shear and Young's moduli", "method": {"name": "small strains, starting from the crystal as relaxed in r²SCAN+D3", "program": "our DFT code", "run_in": "r²SCAN+D3", "as_run": ["Our DFT code strained the relaxed crystal, in r²SCAN+D3."], "in_general": "The cell is strained slightly along each independent direction, its atoms are relaxed, and the elastic constants are read from the stresses, in the ground state's own method and magnetic order. The moduli are Hill's means for a dense polycrystal at 0 K. They say how a perfect crystal gives at first, and nothing of when it yields or breaks. Our DFT code, VASP or ABINIT gives the forces and stresses, and our own scripts fit the constants to them. Outside our DFT code they also relax the atoms, and they correct VASP's stress for its cutoff."}, "notes": ["Our DFT code strained the relaxed crystal, in r²SCAN+D3."], "caution": "Some of these results are doubtful; see the notes after them.", "values": {"bulk_modulus_in_GPa": 61, "shear_modulus_in_GPa": 24, "Young's_modulus_in_GPa": 64}, "structure": {"cell": {"a": 6.457}, "sites": [["La", "4a", 0, 0, 0], ["Te", "4b", 0.5, 0.5, 0.5]], "relaxed_in": "r²SCAN+D3", "starting_structure": "a measured one from the Crystallography Open Database"}, "notes_on_the_results": {"notes": ["Elastic constants in GPa (atoms relaxed under strains of about 2%): C₁₁ = 155, C₁₂ = 13.6, C₄₄ = 9.3.", "A polycrystal, by Hill's mean: bulk modulus 60.8 GPa, shear modulus 24.1 GPa, Young's modulus 63.8 GPa, Poisson's ratio 0.32. The crystal is so anisotropic that the mean is only a rough guide, since Reuss's and Voigt's bounds put the shear modulus between 14.3 and 33.9 GPa."]}, "run_times": {"this_calculation": ["Our DFT code, r²SCAN+D3 relaxation in a fixed cell for the elastic constants, 2 runs (2 atoms, 18×18×18 k-mesh, 1 step): 10 to 15 s each on 16 vCPUs (AMD EPYC)."]}}